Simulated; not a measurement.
{"formula": "CeHBrCl", "space_group": "P6_3mc", "property": "relaxed structure and formation energy", "method": {"name": "r²SCAN+rVV10", "program": "dft", "known_error": "On layered crystals in our tests, it missed measured formation enthalpies by 0.08 eV per atom and volumes by 1.9% on average. Its competing phases and elements may have used any of our builds. Put on one zero, their energies agreed within 0.13 meV per atom in nine of ten, but about one magnetic run in fifty ended in another state."}, "notes": ["A learned potential took the relaxation's first steps, and DFT finished it. No distortion of lower symmetry was looked for, except any that an order of spins or orbitals brings, so the crystal may be unstable against one.", "The hull is built from a list of measured and predicted phases of these elements, in the same method. Most of those were relaxed by a learned potential and then loosely by DFT, which in a few left the potential's cell as it was.", "The formation energy leaves out zero-point energy, which matters with so much hydrogen.", "The formation energy is relative to fcc Ce, H₂ molecules, solid Br₂ and Cl₂ molecules.", "Our list of phases has no other structure of this formula, so none was compared.", "r²SCAN leaves the 4f electron of trivalent Ce at the Fermi level, which can make an insulator a metal. A partly filled 4f shell has several states in r²SCAN, and a calculation can end in one that is up to 0.1 eV per atom above the lowest.", "r²SCAN+rVV10 can choose the wrong magnetic order, or give one to a crystal that really has none.", "The moment on Ce is the spin alone, without the orbital moment, which opposes the spin and is usually larger."], "caution": "Some of these results are doubtful; see the notes after them.", "values": {"formation_energy_eV_per_atom": -1.91, "energy_above_hull_meV_per_atom": 0, "cohesive_energy_eV_per_atom": 4.28, "band_gap_eV": 0.83, "density_g_per_cm3": 4.58, "volume_Å3_per_atom": 23.24, "magnetic_order": "antiferromagnetic", "kind_of_order_is_decided_in_this_method": false, "net_moment_μB_per_formula_unit": 0.0, "dimensions_of_bonding": 2, "is_polar": true, "nearest_neighbours_Å": {"Ce–H": 2.31, "Ce–Cl": 2.9, "H–Br": 3.02}, "neighbours": {"Ce": "3 H at 2.31 Å, 3 Cl at 2.90 Å and 3 Br at 3.03 Å", "H": "3 Ce at 2.31 Å", "Br": "3 H at 3.02 Å and 3 Ce at 3.03 Å", "Cl": "3 Ce at 2.90 Å"}, "lowest_mixture_of_other_formulas": [{"formula": "CeHBr2", "space_group": "P6_3/mmc", "share_of_atoms": 0.5, "formation_energy_eV_per_atom": -1.742, "structure_is_by_analogy": true}, {"formula": "CeHCl2", "space_group": "P6_3/mmc", "share_of_atoms": 0.5, "formation_energy_eV_per_atom": -2.076, "structure_is_from": "OQMD"}], "energy_above_that_mixture_meV_per_atom": -1}, "structure": {"cell": {"a": 4.002, "c": 13.402}, "sites": [["Ce", "2a", 0, 0, 0], ["H", "2b", "1/3", "2/3", 0.0015], ["Br", "2b", "1/3", "2/3", 0.6465], ["Cl", "2b", "1/3", "2/3", 0.3697]], "relaxed_in": "r²SCAN+rVV10", "before_relaxation": {"source": "a calculated one from the Open Quantum Materials Database", "space_group": "P6_3mc", "cell": {"a": 4.053, "c": 13.851}, "sites": [["Ce", "2a", 0, 0, 0], ["H", "2b", "1/3", "2/3", 0.0017], ["Br", "2b", "1/3", "2/3", 0.6436], ["Cl", "2b", "1/3", "2/3", 0.3721]]}}, "notes_on_the_results": {"notes": ["Through its 3 H, 3 Br and 3 Cl, Ce shares faces with 6 Ce.", "The strongest bonds, judged by their lengths, form layers, and the shortest contact between those is Br–Cl at 3.78 Å.", "The magnetic order is undecided, since the states that were compared may fill their orbitals differently.", "Relaxing the crystal in its magnetic order failed or led to another order, so its structure is not its own minimum.", "A distortion to a lower symmetry strains the crystal by up to 0.4% and shifts atoms by up to 0.02 Å, which is averaged out in the structure that is given.", "Whether the band gap is direct is left open, since the calculated cell, of 16 atoms, is nearly 2 copies of a smaller one, whose bands it folds together.", "Beside the open 4f shell of trivalent Ce, the gap in r²SCAN+rVV10 usually opens at the 4f levels, and one of this size was typically a third of HSE06's in our tests."]}, "run_times": {"relaxation_and_ground_state": ["The learned potential PET-MAD, first guess at the structure, which DFT may not use (8 atoms): 9 s on 4 vCPUs (AMD EPYC).", "r²SCAN+rVV10 single point, 5 runs (8 atoms, spin-polarised): from 52 s (192 k-points, light settings) to 3.4 min (400 k-points) on 4 vCPUs (Intel Xeon), summing to 8.3 min.", "r²SCAN+rVV10 single point, 12 runs (spin-polarised): from 32 s (16 atoms, 96 k-points, light settings) to 5.8 min (16 atoms, 112 k-points) on 16 vCPUs (AMD EPYC), summing to 20 min.", "r²SCAN+rVV10 relaxation, 10 runs (spin-polarised): from 75 s (8 atoms, 300 k-points, 2 steps) to 17 min (16 atoms, 64 k-points, 8 steps) on 16 vCPUs (AMD EPYC), summing to 62 min.", "r²SCAN+rVV10 relaxation, 2 runs (16 atoms, spin-polarised, 6 steps): 5.5 min (96 k-points) and 17 min (120 k-points) on 32 vCPUs (Intel Xeon).", "r²SCAN+rVV10 single point (8 atoms, 192 k-points, light settings): 16 s on 4 vCPUs (Intel Xeon).", "r²SCAN+rVV10 relaxation, with its SCF unconverged, 4 runs (16 atoms, spin-polarised): from 3.7 min (60 k-points, 2 steps) to 11 min (120 k-points) on 16 vCPUs, summing to 25 min.", "r²SCAN+rVV10 single point with band energies, 2 runs (16 atoms, 112 k-points, spin-polarised): 4.9 min (bands at 126 k-points) and 6.4 min (bands at 47 k-points) on 16 vCPUs (AMD EPYC).", "Together these used 44 vCPU-hours."]}}